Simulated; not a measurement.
{"property": "hyperfine couplings of a paramagnetic defect, as ESR and ENDOR would see them", "host": "orthorhombic Si₂N₂O", "formula": "Si2N2O", "defect": "Fe on a site of Si", "symbol": "Fe_Si", "charge": -1, "spin_S": "5/2", "method": "Every coupling is calculated by DFT, and not measured, in the plane-wave PAW program VASP 6.6.1 (a patched build), with the tensors as in Szász, Hornos, Marsman and Gali (Phys. Rev. B 88, 075202). Each is under its method's name: the screened hybrid HSE06; DD-PBE0, an unscreened hybrid with a share of 1/ε∞ = 0.311 of exact exchange (with ε∞ from r²SCAN in our DFT code); the meta-GGA r²SCAN; or the GGA PBEsol. With less exact exchange a trapped carrier tends to spread further. The cell has 160 sites, on r²SCAN's lattice from our DFT code, with the Γ point alone, a cutoff of 400 eV and the PAW files Fe_pv, N, O and Si_GW. The starting structure and the spin came from an earlier search over sites, shapes and spins, in r²SCAN and HSE06 in our DFT code. HSE06 relaxed it at that spin, aiming at forces under 0.05 eV/Å. Each method was then made self-consistent at that one structure and spin, from HSE06's orbitals. The contact term includes VASP's perturbative term for the core's polarisation at Fe, N and O, which VASP finds with a GGA's potential in every method. It leaves out the frozen core's polarisation at Si. No zero-field splitting is given, since this method can't give one for spins on heavier atoms or on separate anions. The calculation is scalar-relativistic, with no spin–orbit coupling, and so has no g shift and no orbital term. It has no vibrations either. Nuclear spins, moments and abundances are from EasySpin's table, after Stone (IAEA INDC(NDS)-0658 and 0650).", "lab_check": "For transition-metal guests' own nuclei, the method missed its check against 28 measured couplings: HSE06's median error in a coupling's size was 39%, with 8 within 30%. DD-PBE0's was 39%, r²SCAN's 51% and PBEsol's 48%. Even the 16 d³ and d⁵ ions of V to Fe, which have little orbital moment, were all too small in size in HSE06, by 30 to 57%. The 5 d⁷ and d⁸ ions of Co, Ni and Cu, whose orbital term is left out, were all too large, by 15 to 216%. For nuclei other than transition-metal guests' own, the method passed its check against 73 measured couplings of 45 centres: HSE06's median error in a coupling's size was 7%, with 65 within 30%. DD-PBE0's was 7%, r²SCAN's 10% and PBEsol's 19%. HSE06's median error in 16 measured quadrupole couplings' sizes was 8%, and 58 of 71 centres had the point group of their source's model. Signs weren't checked, and many of the measured values were read from abstracts or from others' tables. Another 8 measured centres have no finished calculation.", "known_error": "In tests in HSE06 on a few centres, the largest coupling of the atom with the most spin changed by up to 7% in a cell twice as large (5 centres, in SiC, AlN, Si₃N₄ and HfO₂), by up to 3% with a higher cutoff and finer grids (9 centres), and by under 1% when relaxed further (10). In the first two of those tests, weaker couplings changed by up to 11% and 6%. All of those were at the Γ point. For five more centres in smaller cells of InGaZnO₄, In₂O₃ and ZnO, three of them at a mean-value point, the higher cutoff and finer grids changed none by over 4%. In narrower gaps the spin reaches further, and the errors are larger: for Se⁺ in Si, in PBEsol, 512 sites on a mesh changed the nearest Si's coupling by about 20%, and a weaker one by over a factor of two. Each PAW file was tested on a few small radicals or free ions, against all-electron X2C in PySCF in the same functional, with the coupling's operator by our own code. Each isotope below has VASP's error in a for the worst test with s-like spin, and for the worst with pure p or d spin, whose a comes from polarisation alone, where there was such a test. Those errors are percentages of the all-electron HSE06 value, and a positive one lies on the side away from zero. With p or d spin, much of r²SCAN's and PBEsol's difference from HSE06 in a is this error in the core's treatment, so b and the atoms' spins compare the functionals more fairly. The field gradients weren't tested in that way. Quadrupole couplings of B, Zn, Ga, Ge and In may be somewhat off. Searching 47 defects again, with three times the random moves, found a state that was over 0.1 eV lower at 5 of their 154 stable charges (3%), all in oxides.", "definitions": "Couplings are for H = S·A·I, with the state's whole spin S, and include the sign of the isotope's magnetic moment. The isotropic part a is the contact term. The axial part b is half of the dipolar principal value of largest size, so an axial tensor has a + 2b along its axis and a − b across it. At g = 2, 28.0 MHz splits a line by 1 mT. Vzz is the electric field gradient's principal value of largest size, and η is |Vxx − Vyy|/|Vzz|. In the methods other than HSE06, b and Vzz are from the principal values whose axes lie nearest to HSE06's. An atom's spin is the net spin, in electrons, of all the space that is nearer to it than to any other atom, so a vacancy's is shared among its neighbours. The parts by angular momentum are those within its PAW sphere, which misses much of a diffuse orbital and can take in some of a neighbour's. Places are in Å from the defect's middle. They and the axes are in the Cartesian frame of the primitive cell below. A small v is a vacancy.", "notes": ["Spin lies in the d shell of Fe. Except in high-spin d⁵ and octahedral d³, the missing orbital term can change its couplings by up to a factor of three, or even their sign."], "structure_in_HSE06": {"in_words": "One Fe lies on a 4-fold site of Si, with 1 O at 1.82 Å and 3 N at 1.89 to 1.91 Å.", "atoms_as_element_x_y_z_spin": ["Fe 0.00 0.00 0.00 4.16", "O 1.72 0.46 0.39 0.17", "N -0.41 -0.21 -1.83 0.17", "N -1.16 1.27 0.81 0.16", "N -0.41 -1.69 0.79 0.17"]}, "spin_on_all_atoms_by_element": {"HSE06": {"Fe": 4.16, "N": 0.55, "O": 0.19, "Si": 0.1}, "DD-PBE0": {"Fe": 4.21, "N": 0.51, "O": 0.18, "Si": 0.1}, "r²SCAN": {"Fe": 4.03, "N": 0.63, "O": 0.22, "Si": 0.12}, "PBEsol": {"Fe": 3.87, "N": 0.73, "O": 0.25, "Si": 0.15}}, "isotopes": {"⁵⁷Fe": {"I": "1/2", "γ/2π_MHz/T": 1.379, "natural_abundance_percent": 2.119, "tests_on_radicals": {"with pure d spin": {"all_electron_a_in_HSE06_MHz": -40.0, "VASP's_error_percent": {"HSE06": -3, "r²SCAN": 23, "PBEsol": 2}}}}, "¹⁷O": {"I": "5/2", "γ/2π_MHz/T": -5.774, "Q_barn": -0.0256, "natural_abundance_percent": 0.038, "tests_on_radicals": {"with s-like spin": {"all_electron_a_in_HSE06_MHz": -275, "VASP's_error_percent": {"HSE06": 3, "r²SCAN": 15, "PBEsol": 6}}, "with pure p spin": {"all_electron_a_in_HSE06_MHz": -58.8, "VASP's_error_percent": {"HSE06": 5, "r²SCAN": 69, "PBEsol": 19}}, "VASP's_error_in_b_in_HSE06_percent": 2}}, "¹⁴N": {"I": "1", "γ/2π_MHz/T": 3.078, "Q_barn": 0.02044, "natural_abundance_percent": 99.632, "tests_on_radicals": {"with s-like spin": {"all_electron_a_in_HSE06_MHz": 127, "VASP's_error_percent": {"HSE06": 2, "r²SCAN": 13, "PBEsol": 5}}, "with pure p spin": {"all_electron_a_in_HSE06_MHz": 26.2, "VASP's_error_percent": {"HSE06": 6, "r²SCAN": 67, "PBEsol": 22}}, "VASP's_error_in_b_in_HSE06_percent": 3}}, "²⁹Si": {"I": "1/2", "γ/2π_MHz/T": -8.465, "natural_abundance_percent": 4.6832, "tests_on_radicals": {"with s-like spin": {"all_electron_a_in_HSE06_MHz": -416, "VASP's_error_percent": {"HSE06": 1, "r²SCAN": -5, "PBEsol": 2}}, "with pure p spin": {"all_electron_a_in_HSE06_MHz": -145, "VASP's_error_percent": {"HSE06": 3, "r²SCAN": -15, "PBEsol": 8}}, "VASP's_error_in_b_in_HSE06_percent": -1}}}, "about_the_shells": "No symmetry was imposed on the runs. The approximate point group has those of the crystal's operations that keep the nearby atoms within 0.07 Å (0.2 Å in a flexible network, if its bonds match), and the main spins and their couplings within 15%, in HSE06 or on a mesh if one was run. Spins and tensors are averaged over it, since the supercell and its k-point often have less symmetry than the defect. Where they split like nuclei by more than that, the group found is too low. A shell is the nuclei of one element that lie about as far from the defect's middle and whose principal values match within about 5% of the largest, by symmetry or by chance. Its values are their mean, and its place, neighbours and axis are those of one of them. Only the defect's own atoms, those with the most spin and the most strongly coupled are given, and none that lies nearly as close to the defect's image in the next cell. The values are for one frozen structure, whose spin can be gathered on fewer atoms than ESR finds. A real centre that hops or tunnels between like distortions shows their average, and one on another of the host's sites may differ.", "approximate_point_group": "C1", "shells": [{"nucleus": "⁵⁷Fe", "count": 1, "role": "the defect's own and the one with the most spin in HSE06", "place_Å": "0.00 0.00 0.00", "neighbours": "1 O at 1.82 Å and 3 N at 1.89 to 1.91 Å", "spin_on_each_atom": {"HSE06": 4.158, "DD-PBE0": 4.213, "r²SCAN": 4.033, "PBEsol": 3.868}, "spin_in_its_sphere_in_HSE06": {"s": 0.015, "p": 0.088, "d": 3.982}, "isotropic_a_MHz": {"HSE06": -16.4, "DD-PBE0": -17.5, "r²SCAN": -12.5, "PBEsol": -12.6}, "core's_part_of_a_in_HSE06_MHz": -27.6, "axial_b_MHz": {"HSE06": -0.15, "DD-PBE0": -0.14, "r²SCAN": -0.16, "PBEsol": -0.19}, "principal_values_in_HSE06_MHz": [-16.7, -16.4, -16.2], "axis_of_b_in_HSE06": "0.94 0.19 -0.29"}, {"nucleus": "¹⁷O", "count": 1, "place_Å": "1.72 0.46 0.39", "from_the_nearest_atom_with_the_most_spin_Å": 1.82, "neighbours": "1 Si at 1.58 Å and 1 Fe at 1.82 Å", "spin_on_each_atom": {"HSE06": 0.172, "DD-PBE0": 0.163, "r²SCAN": 0.192, "PBEsol": 0.217}, "spin_in_its_sphere_in_HSE06": {"s": 0.009, "p": 0.129}, "isotropic_a_MHz": {"HSE06": -15.2, "DD-PBE0": -15.4, "r²SCAN": -17.4, "PBEsol": -13.4}, "core's_part_of_a_in_HSE06_MHz": 4.35, "axial_b_MHz": {"HSE06": -1.69, "DD-PBE0": -1.68, "r²SCAN": -1.79, "PBEsol": -1.61}, "principal_values_in_HSE06_MHz": [-18.6, -14.4, -12.5], "axis_of_b_in_HSE06": "0.80 0.48 0.35", "quadrupole_coupling_eQVzz/h_MHz": {"HSE06": -2.94, "DD-PBE0": -2.97, "r²SCAN": -2.67, "PBEsol": -2.66}, "η_in_HSE06": 0.15}, {"nucleus": "¹⁴N", "count": 1, "place_Å": "-0.41 -1.69 0.79", "from_the_nearest_atom_with_the_most_spin_Å": 1.91, "neighbours": "2 Si at 1.67 to 1.68 Å and 1 Fe at 1.91 Å", "spin_on_each_atom": {"HSE06": 0.165, "DD-PBE0": 0.156, "r²SCAN": 0.189, "PBEsol": 0.212}, "spin_in_its_sphere_in_HSE06": {"s": 0.01, "p": 0.097}, "isotropic_a_MHz": {"HSE06": 5.62, "DD-PBE0": 5.66, "r²SCAN": 6.69, "PBEsol": 5.06}, "core's_part_of_a_in_HSE06_MHz": -1.46, "axial_b_MHz": {"HSE06": 0.85, "DD-PBE0": 0.85, "r²SCAN": 0.87, "PBEsol": 0.76}, "principal_values_in_HSE06_MHz": [7.32, 5.59, 3.95], "quadrupole_coupling_eQVzz/h_MHz": {"HSE06": -1.32, "DD-PBE0": -1.36, "r²SCAN": -1.17, "PBEsol": -1.09}, "η_in_HSE06": 0.71}, {"nucleus": "¹⁴N", "count": 1, "place_Å": "-1.16 1.27 0.81", "from_the_nearest_atom_with_the_most_spin_Å": 1.9, "neighbours": "2 Si at 1.67 to 1.68 Å and 1 Fe at 1.90 Å", "spin_on_each_atom": {"HSE06": 0.156, "DD-PBE0": 0.147, "r²SCAN": 0.177, "PBEsol": 0.199}, "spin_in_its_sphere_in_HSE06": {"s": 0.01, "p": 0.089}, "isotropic_a_MHz": {"HSE06": 5.17, "DD-PBE0": 5.19, "r²SCAN": 6.17, "PBEsol": 4.65}, "core's_part_of_a_in_HSE06_MHz": -1.35, "axial_b_MHz": {"HSE06": 0.81, "DD-PBE0": 0.81, "r²SCAN": 0.84, "PBEsol": 0.77}, "principal_values_in_HSE06_MHz": [6.79, 5.12, 3.58], "quadrupole_coupling_eQVzz/h_MHz": {"HSE06": -1.32, "DD-PBE0": -1.34, "r²SCAN": -1.19, "PBEsol": -1.13}, "η_in_HSE06": 0.72}, {"nucleus": "²⁹Si", "count": 1, "place_Å": "3.18 -0.03 0.03", "from_the_nearest_atom_with_the_most_spin_Å": 3.18, "neighbours": "1 O at 1.58 Å and 3 N at 1.73 to 1.74 Å", "spin_on_each_atom": {"HSE06": 0.014, "DD-PBE0": 0.013, "r²SCAN": 0.015, "PBEsol": 0.02}, "spin_in_its_sphere_in_HSE06": {"s": 0.003, "p": 0.006, "d": 0.006}, "isotropic_a_MHz": {"HSE06": -5.01, "DD-PBE0": -4.7, "r²SCAN": -5.68, "PBEsol": -6.84}, "axial_b_MHz": {"HSE06": -0.77, "DD-PBE0": -0.76, "r²SCAN": -0.77, "PBEsol": -0.79}, "principal_values_in_HSE06_MHz": [-6.54, -4.28, -4.2], "axis_of_b_in_HSE06": "0.97 -0.21 -0.15"}, {"nucleus": "¹⁴N", "count": 1, "place_Å": "-0.41 -0.21 -1.83", "from_the_nearest_atom_with_the_most_spin_Å": 1.89, "neighbours": "2 Si at 1.67 to 1.68 Å and 1 Fe at 1.89 Å", "spin_on_each_atom": {"HSE06": 0.167, "DD-PBE0": 0.157, "r²SCAN": 0.192, "PBEsol": 0.215}, "spin_in_its_sphere_in_HSE06": {"s": 0.008, "p": 0.096}, "isotropic_a_MHz": {"HSE06": 4.25, "DD-PBE0": 4.31, "r²SCAN": 5.32, "PBEsol": 3.65}, "core's_part_of_a_in_HSE06_MHz": -1.49, "axial_b_MHz": {"HSE06": -0.82, "DD-PBE0": -0.79, "r²SCAN": -0.9, "PBEsol": -0.91}, "principal_values_in_HSE06_MHz": [5.86, 4.29, 2.62], "quadrupole_coupling_eQVzz/h_MHz": {"HSE06": -1.15, "DD-PBE0": -1.18, "r²SCAN": -1.01, "PBEsol": -0.93}, "η_in_HSE06": 0.91}, {"nucleus": "²⁹Si", "count": 2, "place_Å": "-1.35 1.03 -2.45", "from_the_nearest_atom_with_the_most_spin_Å": 2.98, "neighbours": "1 O at 1.63 Å and 3 N at 1.67 to 1.74 Å", "spin_on_each_atom": {"HSE06": 0.014, "DD-PBE0": 0.013, "r²SCAN": 0.016, "PBEsol": 0.02}, "spin_in_its_sphere_in_HSE06": {"s": 0.002, "p": 0.004, "d": 0.005}, "isotropic_a_MHz": {"HSE06": -3.0, "DD-PBE0": -2.79, "r²SCAN": -3.44, "PBEsol": -4.33}, "axial_b_MHz": {"HSE06": -0.57, "DD-PBE0": -0.57, "r²SCAN": -0.57, "PBEsol": -0.58}, "principal_values_in_HSE06_MHz": [-4.15, -2.63, -2.24], "axis_of_b_in_HSE06": "0.54 -0.54 0.65"}, {"nucleus": "²⁹Si", "count": 1, "place_Å": "-0.06 -1.73 2.43", "from_the_nearest_atom_with_the_most_spin_Å": 2.99, "neighbours": "1 O at 1.63 Å and 3 N at 1.67 to 1.74 Å", "spin_on_each_atom": {"HSE06": 0.015, "DD-PBE0": 0.014, "r²SCAN": 0.017, "PBEsol": 0.021}, "spin_in_its_sphere_in_HSE06": {"s": 0.002, "p": 0.004, "d": 0.006}, "isotropic_a_MHz": {"HSE06": -2.6, "DD-PBE0": -2.41, "r²SCAN": -2.94, "PBEsol": -3.74}, "axial_b_MHz": {"HSE06": -0.53, "DD-PBE0": -0.53, "r²SCAN": -0.51, "PBEsol": -0.52}, "principal_values_in_HSE06_MHz": [-3.66, -2.28, -1.87], "axis_of_b_in_HSE06": "0.12 -0.40 0.91"}], "agreement_between_methods": {"about": "Each is against HSE06. The overlap is 1 − Σ|s − s′|/Σ(|s| + |s′|) over all atoms, and is 1 where their spins are the same. The counts and the mean are over the shells above that have a principal value of 5 MHz or more in HSE06, and the mean is of the changes' sizes, in the principal value whose axis lies nearest to that of HSE06's largest.", "DD-PBE0": {"overlap_of_the_atoms'_spins": 0.99, "shells_with_the_same_sign_of_a": "6 of 6", "same_strongest_shell": true, "mean_change_in_the_largest_principal_value_percent": 2}, "r²SCAN": {"overlap_of_the_atoms'_spins": 0.98, "shells_with_the_same_sign_of_a": "6 of 6", "same_strongest_shell": true, "mean_change_in_the_largest_principal_value_percent": 16}, "PBEsol": {"overlap_of_the_atoms'_spins": 0.94, "shells_with_the_same_sign_of_a": "6 of 6", "same_strongest_shell": true, "mean_change_in_the_largest_principal_value_percent": 16}}, "host_crystal": {"space_group": "Cmc2_1", "primitive_cell_Å": ["0.0000 0.0000 4.8559", "4.4423 2.7505 0.0000", "-4.4423 2.7505 0.0000"], "supercell_matrix": [[-2, 2, 1], [-2, -2, -1], [0, -2, 1]], "nearest_image_Å": 13.5}, "run_times": ["a rough start in PBEsol or PBEsol+U, an HSE06 relaxation, and the couplings in HSE06 and then in the three other methods, in VASP (160 atoms): 4,286 s on 16 vCPUs (Intel Xeon)."]}